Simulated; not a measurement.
{"formula": "NiCl2", "space_group": "R-3m", "property": "one free layer's structure and bands, and the energy to peel it off the crystal", "method": {"name": "r²SCAN+U+rVV10 (U = 2.4 eV on Ni), with HSE06 for the gap that is marked so", "program": "dft", "known_error": "Layers with moments or a Hubbard U are all but untested against measurement, and in our tests of r²SCAN+rVV10 on others its exfoliation energies lay within the wide scatter of measurements for three crystals and 35% under the one measurement for a fourth, the gaps of 11 monolayers were on average a fifth narrower than tunnelling spectra give on a substrate (which itself narrows them), and the ionisation energies of three dichalcogenides were within 0.15 eV of the usual values on a substrate, so that with the narrow gaps their affinities came out 0.4 to 0.6 eV too large, while wide-gap BN's ionisation energy was 1.5 eV too small. Those tests were all without HSE06."}, "notes": ["The layer's gap and levels depend on the Hubbard U, and on the program: in our tests on three such layers, two programs' gaps differed by 0.03 to 0.5 eV.", "The layer's values leave out spin–orbit coupling.", "The free layer keeps the order of spins that it has within the crystal, though the crystal as a whole is antiferromagnetic, and no other was tried.", "The shortest contact between the crystal's layers is Cl–Cl.", "The layer was relaxed with about 14 Å of vacuum between its images, keeping its symmetry, and wasn't tested for distortions or unstable vibrations. Its cell is converged to about 0.3% by its stress, with any steps made between relaxations in fixed cells.", "The space group and the ground state are the bulk crystal's, as are the sizes of the errors in the later notes, though their warnings about the method hold for the layer too.", "The remaining notes are on the crystal's structure and ground state.", "In our tests on five chlorides and bromides, the gap in r²SCAN with a U was up to 1.5 eV too narrow.", "r²SCAN+U+rVV10 can choose the wrong magnetic order, or give one to a crystal that really has none."], "caution": "Some of these results are doubtful; see the notes after them.", "structure": {"free_layer": {"layer_group_in_its_standard_setting": "p-3m1", "cell": {"a": 3.467, "b": 3.467, "gamma": 120.0}, "columns": ["element", "x", "y", "height_Å", "moment_within_its_sphere_μB"], "atoms": [["Ni", 0.0, 0.0, 0.0, 1.67], ["Cl", 0.3333, 0.6667, -1.332, 0.14], ["Cl", 0.6667, 0.3333, 1.332, 0.14]], "relaxed_in": "r²SCAN+U+rVV10 (U = 2.4 eV on Ni)"}, "bulk_crystal": {"cell": {"a": 3.467, "c": 17.229}, "sites": [["Ni", "3a", 0, 0, 0], ["Cl", "6c", 0, 0, 0.2562]], "relaxed_in": "r²SCAN+U+rVV10 (U = 2.4 eV on Ni)", "starting_structure": "a measured one from the Crystallography Open Database"}}, "values": {"exfoliation_energy_meV_per_Å2": 14.1, "exfoliation_energy_meV_per_atom": 49, "layer_band_gap_eV": 3.19, "layer_gap_is_direct": false, "layer_least_direct_gap_within_one_spin_eV": 3.98, "layer_valence_top_at": "Γ", "layer_conduction_bottom_at": "a point 0.4 of the way from Γ to M", "layer_band_gap_hse06_eV": 4.22, "layer_ionisation_energy_eV": 7.72, "layer_electron_affinity_eV": 4.53, "layer_magnetic_order": "ferromagnetic", "layer_net_moment_μB_per_formula_unit": 2.0, "layer_thickness_between_outermost_nuclei_Å": 2.66, "layer_strain_when_freed_percent": 0.0, "layer_spacing_in_the_crystal_Å": 5.74, "shortest_contact_between_layers_Å": 3.68}, "ground_state": {"method": "r²SCAN+U+rVV10", "program": "dft", "energy_above_hull_meV_per_atom": 0, "magnetic_order": "antiferromagnetic"}, "notes_on_the_results": {"notes": ["The edges of the layer's gap belong to opposite spins.", "Where the edges lie is less sure than the gap, since other valleys may come close.", "In HSE06, by the DFT code, at the same positions and without spin–orbit coupling, the layer's gap is 4.22 eV. The crystal's gap in HSE06 is 4.24 eV."]}, "run_times": {"this_property": ["r²SCAN+U+rVV10 single point, 6 runs (spin-polarised): from 6 s (3 atoms, 49 k-points, cell with vacuum) to 30 s (6 atoms, 147 k-points) on 4 vCPUs (AMD EPYC), summing to 89 s.", "r²SCAN+U+rVV10 relaxation in a fixed cell, 2 runs (3 atoms, 49 k-points, spin-polarised, cell with vacuum): 8 s (4 steps) and 13 s (3 steps) on 4 vCPUs.", "r²SCAN+U+rVV10 single point with band energies, 3 runs (3 atoms, 49 k-points, spin-polarised, cell with vacuum): from 10 s (bands at 23 k-points) to 14 s (bands at 39 k-points) on 4 vCPUs (AMD EPYC), summing to 36 s.", "HSE06 single point with band energies, 2 runs (spin-polarised): 8 s (3 atoms, 36 k-points, bands at 3 k-points, cell with vacuum) and 9 s (6 atoms, 49 k-points, bands at 4 k-points) on 16 vCPUs (AMD EPYC).", "Together these used 14 vCPU-minutes."]}}